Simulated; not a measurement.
{"formula": "CeIn2GaI6", "space_group": "R3", "property": "band gap", "method": {"name": "HSE06, without phonons or spin–orbit coupling", "program": "dft", "known_error": "We have no test on such magnets, and in our tests on 44 magnetic insulators of 3d metals HSE06 missed the measured gap by 0.7 eV on average."}, "notes": ["The least direct gap is taken within one spin.", "Spin–orbit coupling, which is left out, may narrow this gap.", "In our tests on 207 iodides, it took 0.2 eV off the gap in the median, and up to 0.5.", "Coordinates of k are in the reciprocal axes of the conventional cell.", "The remaining notes are on the crystal's structure and ground state.", "r²SCAN+U can choose the wrong magnetic order, or give one to a crystal that really has none."], "caution": "The crystal's structure or ground state is in some doubt; see the notes after the results.", "structure": {"cell": {"a": 8.554, "c": 21.732}, "sites": [["Ce", "3a", 0, 0, 0], ["In", "3a", 0, 0, 0.2016], ["In", "3a", 0, 0, 0.6943], ["Ga", "3a", 0, 0, 0.4949], ["I", "9b", 0.0036, 0.3945, 0.2564], ["I", "9b", 0.0272, 0.6336, 0.7571]], "relaxed_in": "r²SCAN+U (U = 1 eV on Ce)", "starting_structure": "a calculated one from the Alexandria database"}, "values": {"band_gap_eV": 3.0, "gap_type": "between opposite spins", "valence_top_at": "zone-boundary point k = (0, 0, 1.5)", "conduction_bottom_at": "zone-boundary point k = (0.5, 0, 0.5)", "least_direct_gap_eV": 3.17, "least_direct_gap_at": "zone-boundary point k = (0, 0, 1.5)", "band_gap_with_spin_orbit_eV": null, "sizes_of_the_largest_moments_within_atomic_spheres_μB": {"Ce": 1.01}}, "ground_state": {"method": "r²SCAN+U", "program": "dft", "energy_above_hull_meV_per_atom": 64, "band_gap_eV": 1.72, "band_gap_with_spin_orbit_eV": 1.66, "magnetic_order": "ferromagnetic", "kind_of_order_is_decided_in_this_method": false}, "notes_on_the_results": {"notes": ["The valence top is in the minority spin, and the conduction bottom in the other.", "HSE06 with spin–orbit coupling isn't set up here for magnets. The change that the coupling makes in r²SCAN+U would leave a gap of 2.95 eV, but what it does to this partly filled shell there needn't hold in HSE06.", "The remaining notes are on the crystal's structure and ground state.", "The magnetic order is undecided, since the lowest states are too close to rank with confidence. The spins lie 8.6 Å or more apart and hardly couple, so they would be paramagnetic at all but the lowest temperatures."]}, "run_times": {"this_property": ["HSE06 single point with band energies (10 atoms, 16 k-points, bands at 2 k-points, spin-polarised): 3.2 min on 16 vCPUs (Intel Xeon)."]}}